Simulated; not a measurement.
{"material": "amorphous Zn₄₂Ge₃₀W₂₀In₈ oxide", "nominal_atomic_percent": {"Ge": 10.95, "In": 2.92, "O": 63.5, "W": 7.3, "Zn": 15.33}, "how_its_cells_were_made": "The learned potential PET-MAD-S 1.6 cooled 6 melts of about 100 atoms (starting temperature 2900 to 3500 K) at 65 to 78 K/ps, with its pressure corrected to DFT's, to 45% of their starting temperature, and then to 300 K in a few ps. VASP, in r²SCAN+rVV10 without spin, then relaxed each glass's atoms and volume at 0 K. Springs kept the hot anions from pairing. So fast a quench leaves more disorder than a real glass has, and the composition may really crystallise or unmix.", "cell": "Number 4 of 6. One cell's values scatter about the glass's.", "atoms_in_the_cell": {"Ge": 11, "In": 4, "O": 64, "W": 7, "Zn": 15}, "structure": {"method": "A learned potential's quench, last relaxed in r²SCAN+rVV10 by our DFT code.", "cubic_cell_side_angstrom": 10.914, "positions_angstrom": {"Ge": [[10.6, 1.51, 1.89], [8.36, 9.23, 9.05], [7.5, 2.05, 7.46], [1.34, 6.93, 2.63], [6.81, 5.88, 2.36], [1.41, 7.04, 6.97], [9.68, 6.15, 1.35], [10.67, 9.3, 5.5], [1.39, 1.35, 5.1], [1.97, 2.75, 9.72], [7.93, 3.26, 0.97]], "In": [[3.19, 4.94, 4.92], [10.89, 3.93, 3.4], [4.1, 2.17, 7.02], [2.96, 2.52, 1.99]], "O": [[1.34, 4.42, 9.94], [8.07, 6.84, 1.63], [0.96, 8.62, 2.83], [9.21, 4.33, 1.87], [1.04, 7.01, 8.68], [8.19, 6.12, 6.38], [7.24, 3.1, 4.44], [0.05, 9.98, 7.11], [2.78, 0.75, 6.11], [0.21, 7.61, 5.79], [6.31, 7.47, 7.46], [3.77, 4.17, 2.98], [0.82, 10.45, 4.6], [3.12, 7.97, 10.69], [3.44, 9.36, 3.65], [10.22, 4.34, 7.97], [1.79, 5.4, 6.47], [8.59, 3.68, 10.23], [10.54, 7.66, 0.85], [8.6, 1.53, 8.72], [8.7, 9.84, 2.16], [6.74, 2.05, 0.39], [7.45, 3.77, 7.06], [5.97, 9.85, 2.08], [5.28, 6.71, 2.33], [5.95, 1.21, 7.29], [6.57, 5.51, 9.62], [3.95, 5.03, 10.76], [0.35, 10.87, 1.64], [8.08, 9.49, 7.31], [9.1, 9.16, 4.8], [8.41, 1.15, 6.24], [0.21, 1.82, 6.35], [5.16, 9.45, 6.06], [10.73, 6.01, 2.91], [2.24, 10.47, 9.17], [4.75, 10.75, 10.63], [0.82, 2.89, 1.72], [6.74, 8.2, 4.18], [7.23, 10.0, 10.08], [2.33, 2.77, 8.02], [6.58, 4.3, 1.64], [4.5, 6.77, 5.55], [10.16, 1.86, 3.58], [4.1, 6.21, 8.18], [2.74, 10.14, 1.18], [9.67, 4.24, 5.1], [4.71, 1.61, 2.62], [2.57, 6.64, 3.82], [1.97, 6.07, 1.27], [1.56, 3.25, 4.73], [9.95, 9.72, 9.77], [7.05, 0.19, 4.25], [10.21, 5.57, 10.62], [2.67, 8.31, 6.85], [4.56, 3.51, 5.54], [4.95, 3.42, 8.58], [9.09, 1.73, 1.05], [3.03, 2.12, 10.87], [7.28, 5.64, 4.05], [2.12, 1.04, 3.39], [0.19, 2.27, 9.79], [4.45, 8.97, 8.62], [8.72, 7.5, 9.16]], "W": [[7.29, 9.65, 3.2], [2.09, 10.12, 2.81], [4.7, 7.99, 6.94], [7.97, 4.56, 5.38], [3.53, 9.61, 10.07], [4.91, 5.04, 9.26], [10.31, 3.97, 9.68]], "Zn": [[5.32, 2.92, 3.82], [4.6, 7.79, 3.83], [6.78, 10.58, 6.32], [0.87, 3.64, 6.77], [7.92, 0.8, 10.42], [2.01, 10.23, 7.25], [2.08, 6.31, 10.25], [3.81, 5.63, 1.72], [9.97, 0.68, 7.5], [8.49, 1.53, 4.38], [7.69, 6.24, 8.26], [10.05, 9.55, 0.83], [10.56, 7.74, 9.74], [7.96, 8.0, 5.9], [5.52, 0.74, 1.18]]}}, "density": {"method": "The volume that VASP's r²SCAN+rVV10 gave after the learned potential's quench.", "known_error": "It was 4% from the measured density (root mean square) in 45 oxide glasses and dense films.", "g_per_cm3": 5.81}, "thermal_conductivity": {"method": "Calculated by the harmonic theory of Allen and Feldman, in r²SCAN+rVV10 without spin, by our plane-wave PAW DFT code. That relaxed the cell's atoms again at its volume, to 0.003 eV/Å, and found its force constants by perturbation theory, at 500 eV and Γ. They were interpolated to 4×4×4 wavevectors, with the long-ranged forces of the Born charges. A mode's diffusivity sums its couplings to the others by the heat flux, and we gave that sum's delta function a Gaussian's standard deviation of 1 meV, which is four spacings of the lower half of the modes. The modes have Bose–Einstein statistics, and the structure is frozen at every temperature. Anharmonicity, the long free paths of sound waves, any electrons' heat and a film's interfaces are left out.", "known_error": "It usually reads low, and it failed its check on films. For about 55 bulk oxide glasses at room temperature, it gave a median 0.8 of the measured value, and 0.65 to 1.1 for eight in ten. About a quarter of those were measured as diffusivities, which we multiplied by our own heat capacities. For 19 oxide and nitride films the median was 0.8 too, but that range was 0.5 to 1.6, and it predicted the changes between one laboratory's films no better than assuming none. In–Zn and In–Ga–Zn oxides read 0.45 to 0.75, and no oxide of Hf or Zr could be checked. Other temperatures are nearly unchecked, and the cold values can be much lower still, as Si₃N₄'s was at 100 K.", "at_300_k_w_per_m_k": 0.619, "along_x_y_and_z_at_300_k_w_per_m_k": [0.587, 0.678, 0.593], "by_temperature_w_per_m_k": {"100 K": 0.374, "150 K": 0.477, "200 K": 0.542, "250 K": 0.587, "300 K": 0.619, "400 K": 0.66, "500 K": 0.683, "600 K": 0.698}}, "dielectric_response": {"method": "Perturbation theory in r²SCAN+rVV10 by our DFT code, on a shifted 2×2×2 mesh, with the ions' part from the harmonic modes at Γ. One soft mode can dominate that part in a cell.", "known_error": "These weren't themselves checked against measurements. In 356 oxide cells both constants were a median 2% above those of a method in VASP, whose static constant erred by about 25% against measured oxides. That one was 1.6 to 1.8 times too high for five of nine films with much La or Zr, and only 0.4 to 0.6 of the four highest measured constants, those of Nb₂O₅, SrTa₂O₆, LaLuO₃ and a bismuth borate.", "electronic_dielectric_constant": 3.78, "static_dielectric_constant": 11.3, "mean_born_charges_e": {"Ge": 3.47, "In": 3.35, "O": -1.91, "W": 5.21, "Zn": 2.28}}, "run_times": ["r²SCAN+rVV10 relaxation, perturbation theory with a field and Allen–Feldman sums in our DFT code (101 atoms): 677 s on 16 vCPUs (AMD EPYC)."]}